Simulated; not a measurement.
{"formula": "RbKGeS3", "space_group": "C2/m", "property": "effective masses", "method": {"name": "r²SCAN+rVV10 without spin–orbit coupling or phonons, as the bare bands' conductivity masses, averaged over each edge's carriers at 300 K", "program": "The DFT code and BoltzTraP2 26.3.1", "known_error": "We have no test on bands as narrow as its holes', whose masses depend strongly on the functional, and whose real carriers often hop as small polarons, while in our tests the electrons' masses of 12 semiconductors were 8% off HSE06's."}, "notes": ["A carrier's mass is the harmonic mean over directions.", "The distance to the next band is the least at one k-point, among the states within 0.1 eV of the edge.", "Coordinates of k are in the reciprocal axes of the conventional cell.", "The remaining notes are on the crystal's structure and ground state.", "The gap in r²SCAN+rVV10 is typically 20 to 30% too narrow, by our tests."], "caution": "Some of these results are doubtful; see the notes after them.", "values": {"electron_mass_mₑ": 1.0, "electron_masses_by_direction_mₑ": {"along b": 0.74, "at 21° from the normal to the ab plane": 0.8, "along [10−1]": 2.7}, "electron_density_of_states_mass_mₑ": 1.1, "effective_density_of_conduction_states_at_300_K_per_cm3": 2.9e+19, "conduction_bottom_at": "zone-boundary point k = (1, 0, −0.5)", "distance_to_the_next_conduction_band_eV": 0.85, "hole_mass_mₑ": 3.2, "hole_masses_by_direction_mₑ": {"along b": 1.9, "at 11° from the normal to the ab plane": 3.3, "at 11° from a": 10}, "hole_density_of_states_mass_mₑ": 4.1, "effective_density_of_valence_states_at_300_K_per_cm3": 2.1e+20, "valence_top_at": "Γ", "distance_to_the_next_valence_band_eV": 0.01}, "structure": {"cell": {"a": 13.223, "b": 6.763, "c": 9.524, "beta": 126.29}, "sites": [["Rb", "4i", 0.1939, 0, 0.8168], ["K", "4i", 0.4177, 0, 0.6359], ["Ge", "4i", 0.124, 0, 0.1902], ["S", "4g", 0, 0.2485, 0], ["S", "4i", 0.1192, 0, 0.4123], ["S", "4i", 0.3048, 0, 0.2364]], "relaxed_in": "r²SCAN+rVV10", "starting_structure": "a calculated one from the Open Quantum Materials Database"}, "ground_state": {"method": "r²SCAN+rVV10", "program": "dft", "energy_above_hull_meV_per_atom": 0, "magnetic_order": "none"}, "notes_on_the_results": {"notes": ["HSE06 puts the valence top at zone-boundary point k = (1, 0, 0), so the holes' masses may differ from these.", "The remaining notes are on the crystal's structure and ground state.", "The crystal's relaxation began in space group P-1 with 12 atoms in the primitive cell, and ended within 0.03 Å of the higher symmetry of space group C2/m."]}, "run_times": {"this_property": ["r²SCAN+rVV10 single point with band energies, 5 runs (12 atoms, 36 k-points): from 8 s (bands at 272 k-points) to 15 s (bands at 320 k-points) on 16 vCPUs, summing to 55 s.", "BoltzTraP2, band interpolation and Boltzmann transport (12 atoms, 6 bands, 624 irreducible k-points): 9 s on 4 vCPUs (Intel Xeon).", "Together these used 15 vCPU-minutes."]}}